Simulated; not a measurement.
{"formula": "U2Ta3Ge4", "space_group": "Pnma", "property": "orbital make-up of the electronic states", "method": {"name": "r²SCAN, with Löwdin's projections of the states", "program": "our DFT code", "known_error": "In our tests on 61 crystals, our DFT code and VASP agreed within 0.05 eV on a centre and 1 point on a share nine times in ten, but another choice of orbitals often changes a share by 10 to 60% of itself, and typically moves a centre by 0.1 eV, or by 0.3 for an early metal's d and 0.7 for a metal's p."}, "notes": ["Our DFT code projects the states on free atoms' orbitals, made orthogonal by Löwdin's method, and our own script averages over energy, so counts and shares are approximate.", "A shell's centre is the mean energy of the middle 80% of its filled states, over all its element's atoms, and its marks are the means around their 10% and 90% points. Its count includes its share of the bonds, so a formally empty shell has one too.", "Energies are from the Fermi level, and states are counted down to −12 eV, or −17 for U 6d, Ta 5d, Ge 4s and Ge 4p. A shell may have gaps between its marks, so its centre is a mean and needn't be a level. Weight in a distant band can pull a mark far out, and the centre too.", "In reality the 5f states of U are much changed by spin–orbit coupling and by correlation, which are left out, so their figures are only a rough guide.", "Densities of states are of both spins, and are converged to about 5%, except beside narrow peaks and in dips. Those at the Fermi level are averaged over about 0.1 eV, so beside a steep edge they take in its tail.", "The rest of the states lies in shells that aren't named, such as most elements' outer s, or in no orbital, as between the atoms. Most metals' empty p shells aren't projected on, so their neighbours' counts and shares take in part of that weight.", "The d shell of U is wide enough to take in part of the neighbours' states, so its weight in the filled states and at the Fermi level can be too high.", "These states are calculated without spin–orbit coupling, which would split Ta 5d.", "The remaining notes are on the crystal's structure and ground state.", "A partly filled 5f shell has several states in r²SCAN, and a calculation can end in one that is up to 0.1 eV per atom above the lowest, with another gap and another ranking of the magnetic orders. In our tests, r²SCAN's volumes for metals with moments on uranium ran from 4% too small to 7% too large.", "DFT can miss strong correlation in the 5f bands of uranium, so the real states at the Fermi level may be quite different.", "r²SCAN can give a metal moments that are too large, or that the real one lacks, and can choose the wrong order."], "caution": "The crystal's structure or ground state is in some doubt; see the notes after the results.", "values": {"filled_shells": {"U 6d": {"electrons_per_atom": 2.9, "centre_eV": -2.96, "lower_mark_eV": -8.5, "upper_mark_eV": -0.7}, "U 5f": {"electrons_per_atom": 2.9, "centre_eV": -0.61, "lower_mark_eV": -2.2, "upper_mark_eV": -0.2}, "Ta 5d": {"electrons_per_atom": 4.0, "centre_eV": -2.26, "lower_mark_eV": -6.1, "upper_mark_eV": -0.6}, "Ge 4s": {"electrons_per_atom": 1.2, "centre_eV": -9.17, "lower_mark_eV": -10.7, "upper_mark_eV": -5.8}, "Ge 4p": {"electrons_per_atom": 2.7, "centre_eV": -3.28, "lower_mark_eV": -6.0, "upper_mark_eV": -1.5}}, "states_at_the_fermi_level_per_eV_per_atom": 0.6, "mean_states_per_eV_per_atom_in_ranges_from_the_fermi_level": {"−1.5 to 0 eV": 0.95, "−0.3 to 0 eV": 0.71, "0 to 0.3 eV": 0.5, "0 to 1.5 eV": 0.93}, "shares_at_the_fermi_level_percent": {"U 5f": 59, "Ta 5d": 23, "U 6d": 9, "Ge 4p": 6, "Ge 4s": 1, "the rest": 3}, "states_at_the_fermi_level_per_eV_per_atom_of_its_element": {"U 6d": 0.24, "U 5f": 1.6, "Ta 5d": 0.42, "Ge 4s": 0.007, "Ge 4p": 0.079}}, "structure": {"cell": {"a": 7.017, "b": 13.503, "c": 7.18}, "sites": [["U", "8d", 0.006, 0.0924, 0.168], ["Ta", "4c", 0.1665, 0.25, 0.507], ["Ta", "8d", 0.1611, 0.6254, 0.33], ["Ge", "4c", 0.0411, 0.25, 0.8724], ["Ge", "4c", 0.3064, 0.25, 0.1367], ["Ge", "8d", 0.1701, 0.0446, 0.5404]], "relaxed_in": "r²SCAN", "starting_structure": "a calculated one from the Materials Project"}, "ground_state": {"method": "r²SCAN", "program": "our DFT code", "energy_above_hull_meV_per_atom": 0, "magnetic_order": "antiferromagnetic"}, "notes_on_the_results": {"notes": ["Within 1.5 eV of the Fermi level the density of states, per eV and atom and averaged over about 0.1 eV, is highest (1.61) at +1.40 eV. Within 1.5 eV of the Fermi level it is lowest (0.44) at +0.20 eV.", "The remaining notes are on the crystal's structure and ground state.", "The ground state's moments on uranium are the spins alone, without the orbital moments that spin–orbit coupling brings. The real moments on uranium, and their order, may be quite different, and in many such metals they vanish."]}, "run_times": {"this_property": ["Our DFT code, r²SCAN single point with density of states (36 atoms, 75 k-points, 450-point k-mesh for the density of states, spin-polarised): 16 min on 16 vCPUs (Intel Xeon)."]}}